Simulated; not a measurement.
{"formula": "FeF2", "space_group": "P4_2/mnm", "property": "the elastic constants, and the bulk, shear and Young's moduli", "method": {"name": "small strains, starting from the crystal as relaxed in vdW-DF-cx", "program": "VASP 6.6.1", "run_in": "vdW-DF-cx", "as_run": ["VASP strained the relaxed crystal, in vdW-DF-cx."], "in_general": "The cell is strained slightly along each independent direction, its atoms are relaxed, and the elastic constants are read from the stresses, in the ground state's own method and magnetic order. The moduli are Hill's means for a dense polycrystal at 0 K. They say how a perfect crystal gives at first, and nothing of when it yields or breaks. Our DFT code, VASP or ABINIT gives the forces and stresses, and our own scripts fit the constants to them. Outside our DFT code they also relax the atoms, and they correct VASP's stress for its cutoff."}, "notes": ["VASP strained the relaxed crystal, in vdW-DF-cx."], "caution": "Some of these results are doubtful; see the notes after them.", "structure": {"cell": {"a": 4.658, "c": 3.33}, "sites": [["Fe", "2a", 0, 0, 0], ["F", "4f", 0.3005, 0.3005, 0]], "relaxed_in": "vdW-DF-cx", "starting_structure": "a measured one from the Crystallography Open Database"}, "values": {"bulk_modulus_in_GPa": 103, "shear_modulus_in_GPa": 31, "Young's_modulus_in_GPa": 85}, "notes_on_the_results": {"notes": ["Elastic constants in GPa (atoms relaxed under strains of about 1%, x along a and y in the plane of a and b): C₁₁ = 115, C₁₂ = 93.2, C₁₃ = 87.7, C₃₃ = 168, C₄₄ = 33.4, C₆₆ = 74.8.", "A polycrystal, by Hill's mean: bulk modulus 103 GPa, shear modulus 31.0 GPa, Young's modulus 84.6 GPa, Poisson's ratio 0.36. The crystal is so anisotropic that the mean is only a rough guide, since Reuss's and Voigt's bounds put the shear modulus between 25.2 and 36.9 GPa."]}, "run_times": {"this_calculation": ["The learned potential PET-OMat, finite-difference Hessian to precondition DFT's relaxation, 5 runs (6 atoms): 7 to 8 s each on 4 vCPUs (AMD EPYC), summing to 38 s.", "VASP, vdW-DF-cx relaxation in a fixed cell for the elastic constants, 5 runs (6 atoms, 4,500 k-points, spin-polarised, 3 steps): 7.8 min to 3.0 h each on 16 vCPUs (AMD EPYC), summing to 5.9 h.", "Together these used 94 vCPU-hours."]}}